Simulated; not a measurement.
{"formula": "CaCuGeO4·H2O", "space_group": "P2_1/c", "property": "orbital make-up of the electronic states", "method": {"name": "r²SCAN+U (U = 3 eV on Cu), with Löwdin's projections of the states", "program": "our DFT code", "known_error": "In our tests on eleven compounds of Cr to Ni, VASP's U, which acts on other orbitals than our DFT code's, gave the d states 1 to 9 points more of the valence edge, in one made the lowest empty state another band's, and moved the d states' centre up by up to 0.4 eV and the anion's p down by up to 0.6 in the five where those were compared, while another choice of orbitals often changes a share by 10 to 60% of itself."}, "notes": ["Our DFT code projects the states on free atoms' orbitals, made orthogonal by Löwdin's method, and our own script averages over energy, so counts and shares are approximate.", "A shell's centre is the mean energy of the middle 80% of its filled states, over all its element's atoms, and its marks are the means around their 10% and 90% points. Its count includes its share of the bonds, so a formally empty shell has one too.", "What a shell has below the lowest energy that is counted, as in the 2s bands of N, O and F, is left out, so its count can be short.", "Energies are from the valence-band top, and states are counted down to −12 eV, or −17 for Ge 4s. A shell may have gaps between its marks, so its centre is a mean and needn't be a level. Weight in a distant band can pull a mark far out, and the centre too.", "The U lowers the filled states of the shell that it acts on and raises the empty ones, so these figures depend on its size.", "The shares of the highest filled and the lowest empty state are means over any states that are degenerate with them. Those within 0.3 eV can differ, since a flatter band nearby can outweigh that state.", "The rest of the states lies in shells that aren't named, such as most elements' outer s, or in no orbital, as between the atoms. Most metals' empty p shells aren't projected on, so their neighbours' counts and shares take in part of that weight.", "The empty d shell of Ca is projected on for the shares, and not for the counts.", "The d shell of Ca is wide enough to take in part of the neighbours' states, so its weight in the filled states can be too high.", "The remaining notes are on the crystal's structure and ground state.", "In our tests on ten oxides and oxychlorides of divalent Cu, the gap in r²SCAN with a U missed measured ones by 0.4 eV on average, and was from 1.0 too narrow to 0.4 too wide.", "r²SCAN+U can choose the wrong magnetic order, or give one to a crystal that really has none."], "caution": "The crystal's structure or ground state is in some doubt; see the notes after the results.", "values": {"filled_shells": {"Cu 3d": {"electrons_per_atom": 9.2, "centre_eV": -3.3, "lower_mark_eV": -5.3, "upper_mark_eV": -1.5}, "Ge 4s": {"electrons_per_atom": 0.5, "centre_eV": -6.99, "lower_mark_eV": -7.5, "upper_mark_eV": -4.5}, "Ge 4p": {"electrons_per_atom": 1.0, "centre_eV": -3.98, "lower_mark_eV": -5.6, "upper_mark_eV": -2.0}, "O 2p": {"electrons_per_atom": 5.1, "centre_eV": -2.76, "lower_mark_eV": -6.4, "upper_mark_eV": -0.8}, "H 1s": {"electrons_per_atom": 0.4, "centre_eV": -7.24, "lower_mark_eV": -7.9, "upper_mark_eV": -4.2}}, "shares_within_0.3_eV_of_the_valence_band_top_percent": {"O 2p": 73, "Cu 3d": 21, "Ca 3d": 1, "the rest": 4}, "shares_within_0.3_eV_of_the_conduction_band_bottom_percent": {"Cu 3d": 63, "O 2p": 28, "Ge 4p": 1, "Ge 4s": 1, "the rest": 6}, "shares_of_the_highest_filled_state_percent": {"O 2p": 76, "Cu 3d": 19, "Ca 3d": 1, "the rest": 3}, "shares_of_the_lowest_empty_state_percent": {"Cu 3d": 64, "O 2p": 27, "Ge 4s": 1, "Ge 4p": 1, "Ca 3d": 1, "the rest": 6}}, "structure": {"cell": {"a": 5.135, "b": 16.141, "c": 5.492, "beta": 102.71}, "sites": [["Ca", "4e", 0.1498, 0.1773, 0.3408], ["Cu", "2a", 0, 0, 0], ["Cu", "2d", 0.5, 0, 0.5], ["Ge", "4e", 0.4837, 0.1119, 0.9652], ["O", "4e", 0.1397, 0.7083, 0.8729], ["O", "4e", 0.1658, 0.6056, 0.4721], ["O", "4e", 0.3402, 0.0499, 0.1726], ["O", "4e", 0.3373, 0.0861, 0.6559], ["O", "4e", 0.3987, 0.2117, 0.0413], ["H", "4e", 0.138, 0.6678, 0.7383], ["H", "4e", 0.3205, 0.736, 0.907]], "relaxed_in": "r²SCAN+U (U = 3 eV on Cu)", "starting_structure": "a calculated one from the Materials Project"}, "ground_state": {"method": "r²SCAN+U", "program": "our DFT code", "energy_above_hull_meV_per_atom": 0, "magnetic_order": "antiferromagnetic"}, "notes_on_the_results": {"notes": ["The remaining notes are on the crystal's structure and ground state.", "The electrons with a U may settle in several states, and this is the lowest that a search found in this cell."]}, "run_times": {"this_property": ["Our DFT code, r²SCAN+U single point with density of states, 2 runs (80 atoms, 36 k-points, 252-point k-mesh for the density of states, spin-polarised): 19 to 22 min each on 16 vCPUs (AMD EPYC).", "Of these, the runs added for the analysis of the shells (methods run: r²SCAN+U) used 5.8 vCPU-hours.", "Of these, the runs added for the analysis of the band edges (methods run: r²SCAN+U) used 5.1 vCPU-hours.", "A calculation may also rest on runs that weren't added for it."]}}